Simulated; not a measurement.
{"formula": "Mg3Ru2PdSn3", "space_group": "P-62m", "property": "plasma frequency and Fermi velocity", "method": {"name": "r²SCAN", "program": "The DFT code and BoltzTraP2 26.3.1", "known_error": "In our tests on 28 metals, its plasma frequencies missed the measured ones by 13% in the median and were mostly too high, most of all in the magnets Fe and FeSn, at 1.7 and 2.6 times the measured."}, "notes": ["BoltzTraP2 interpolated the bands from 720 irreducible k-points. The sums over the Fermi surface are at 300 K, without spin–orbit coupling. The plasma frequency is Drude's, unscreened. All electrons are taken to have one mean free path λ, which isn't calculated. Correlations that make electrons heavier are left out."], "structure": {"cell": {"a": 7.485, "c": 3.283}, "sites": [["Mg", "3f", 0.2749, 0, 0], ["Ru", "2c", "1/3", "2/3", 0], ["Pd", "1b", 0, 0, 0.5], ["Sn", "3g", 0.6168, 0, 0.5]], "relaxed_in": "r²SCAN", "starting_structure": "a calculated one from the Alexandria database"}, "values": {"plasma_frequency_eV": 3.63, "rms_fermi_velocity_1e5_m_per_s": 4.7, "resistivity_times_mean_free_path_1e-16_ohm_m2": 18.6, "lowest_plasma_frequency_eV": 3.26, "highest_plasma_frequency_eV": 3.79, "resistivity_times_mean_free_path_along_best_axis_1e-16_ohm_m2": 17.9, "resistivity_times_mean_free_path_along_worst_axis_1e-16_ohm_m2": 20.2}, "ground_state": {"method": "r²SCAN", "program": "dft", "energy_above_hull_meV_per_atom": 80, "magnetic_order": "none"}, "notes_on_the_results": {"notes": ["The plasma frequency is 3.79 eV in the ab plane and 3.26 along c, with a root mean square of 3.63. On their own k-mesh, these sums have 0.40 states per eV and atom at the Fermi level.", "The resistivity times λ is 17.9 × 10⁻¹⁶ Ω m² in the ab plane and 20.2 along c, with a harmonic mean of 18.6."]}, "run_times": {"this_property": ["r²SCAN single point with band energies, 2 runs (9 atoms, 324 k-points): 30 s (bands at 64 k-points) and 41 s (bands at 132 k-points) on 4 vCPUs (Intel Xeon).", "r²SCAN single point with band energies, 5 runs (9 atoms, 324 k-points): from 14 s to 22 s (both of those: bands at 320 k-points) on 16 vCPUs (AMD EPYC), summing to 98 s.", "BoltzTraP2, band interpolation and Boltzmann transport, 4 runs (9 atoms, 5 bands): from 5 s (132 irreducible k-points) to 7 s (720 irreducible k-points) on 4 vCPUs (AMD EPYC), summing to 23 s.", "Together these used 32 vCPU-minutes."]}}